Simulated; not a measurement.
{"reaction": "SnFCl3 → SnCl3 + F", "what": "Loss of F from trichlorofluorotin as a radical, in the gas", "about": "Each species is calculated as one uncharged molecule in vacuum, in its lowest form found, whatever its form in a real solid, liquid or vapour. Molecules are chosen to fill series, and some have never been made.", "series": ["Loss of F from MFCl3 as a radical, in the gas", "Loss of X from SnCl3X as a radical, in the gas", "Loss of F from SnFZ3 as a radical, in the gas", "Loss of F from SnFₙCl₄₋ₙ as a radical, in the gas"], "method": {"program": "The DFT code, in Gaussian basis sets, with all electrons and scalar relativity (X2C).", "structures": "Shapes, conformers and spins were searched with the learned potential OrbMol-v2. The lowest few of each spin were then relaxed in PBE0-D3(BJ), which also gave the harmonic vibrations. That used x2c-TZVPPall on C and H, and the energies' basis on other atoms.", "energies": "Single points on those structures, each with a search for lower electronic states, in x2c-TZVPPall (quadruple zeta from K on) with added diffuse functions, and with no counterpoise correction. Open shells are unrestricted, and so is a singlet where that lowers it. Each species has the spin that is lowest in ωB97M-V, which is the main method. ωB97M(2) is a double hybrid.", "CCSD(T)": "On restricted Hartree–Fock orbitals, in x2c-TZVPPall, plus MP2's change on going to x2c-QZVPPall with added diffuse functions. Hf to Hg instead have cc-pwCVTZ-PP and cc-pwCVQZ-PP, with core potentials. The valence is correlated, with any shells just under it, and the rest is frozen. It isn't extrapolated to a complete basis.", "thermal_terms": "An ideal gas at 1 bar, of rigid rotors with PBE0-D3(BJ)'s unscaled harmonic vibrations. The entropy of modes under about 100 cm⁻¹ is damped by Grimme's formula. Only one conformer counts, so entropies and free energies of floppy molecules are rough. All the methods share these terms, and the spin–orbit shift.", "charges_and_bond_orders": "Intrinsic charges and spin populations come from the DFT code's own form of intrinsic atomic orbitals, and bond orders are Wiberg–Mayer indices in similar orbitals.", "spin_orbit_coupling": "Its shift is that of self-consistent two-component PBE0, in a triple-zeta basis with spin–orbit core potentials on heavy atoms. A light degenerate radical has its first-order lowering instead, and a free F, Cl or Br atom has its hydride's shift plus that lowering (an atom's from the DFT code's built-in PBE atom)."}, "check_against_measurements": "On 36 measured main-group bond enthalpies (nearly all to H, halogens or alkyls, and none of them to Ga or In), ωB97M-V is off by a mean of 10 kJ/mol (3.1%), and passes the marks that were set beforehand. Its changes between like molecules are 18% off, and 40 of the 40 clear ones have the right sign. The other methods' mean errors are PBE0-D3(BJ) 4.7% on 39, r²SCAN-D4 5.4% on 39, ωB97M(2) 3.3%, CCSD(T) 3.3% on 38. Cases that the two ωB97M functionals were probably fitted to don't count for those.", "check_of_the_search": "Of 139 random reactions that were searched again, with 2.5 times the effort and other random starts, 0 of 263 species and 2 of 32 saddles came out over 4 kJ/mol lower. The largest fall in a barrier was 41 kJ/mol (13%). The reaction enthalpies moved by a mean of 0.1 kJ/mol (0.04%). That leaves out 1 whose repeat hadn't ended.", "products_less_reactants": {"enthalpy_at_298_K_kJ_per_mol": {"ωB97M-V": 450.3, "PBE0-D3(BJ)": 433.2, "r²SCAN-D4": 443.1, "ωB97M(2)": 455.6, "CCSD(T)": 452.5}, "agreement": "The 5 values agree on its sign. They span 22 kJ/mol, or 5% of ωB97M-V's.", "its_parts_kJ_per_mol": {"ωB97M-V electronic energy": 455.6, "spin–orbit shift": -2.0, "PBE0-D3(BJ) zero-point energy": -6.5, "heating to 298 K": 3.2}, "PBE0-D3(BJ)_entropy_at_298_K_J_per_mol_K": 141, "ωB97M-V_Gibbs_energy_at_1_bar_kJ_per_mol": {"298 K": 408, "500 K": 380, "700 K": 351}, "D3(BJ)_dispersion's_part_of_PBE0's_value_kJ_per_mol": 2.0}, "the_broken_bond_in_PBE0-D3(BJ)": {"ligand": "F", "distances_Å": {"Sn–F": 1.894}, "bond_order": 0.61, "relaxed_force_constant_N_per_m": 410, "ligand's_intrinsic_charge_e": -0.57, "ligand's_Bader_charge_e": -0.7, "electronic_energy_to_part_the_unrelaxed_fragments_kJ_per_mol": 447, "their_relaxation_afterwards_kJ_per_mol": {"the rest": -10, "the ligand": 0}}, "ceilings_on_the_rate": {"method": "A rough ceiling, as no path was searched: the equilibrium constant, times the rate at which the two products would rejoin if every collision of hard spheres 5 Å across did so, and at most kT/h. A barrier to rejoining, a change of spin or the need to line up makes the real rate lower, perhaps by powers of ten. It's the forward rate alone, in the high-pressure limit, so a small molecule at a reactor's pressure can be far slower, and a surface far faster. The rates aren't checked against measurements, and an error of 10 kJ/mol changes one 8-fold at 300 °C. The methods share their entropies, whose error can be tenfold too, and isn't in the spread.", "200 °C": {"log10_of_the_rate_per_s": {"ωB97M-V": -32.4, "PBE0-D3(BJ)": -30.5, "r²SCAN-D4": -31.6, "ωB97M(2)": -32.9, "CCSD(T)": -32.6}, "spread_across_methods_in_powers_of_ten": 2.5, "in_ωB97M-V": {"set_by": "the products' parting", "ΔH_kJ_per_mol": 451, "log10_of_the_prefactor_of_exp(−ΔH/RT)_per_s": 17.4}}, "300 °C": {"log10_of_the_rate_per_s": {"ωB97M-V": -23.7, "PBE0-D3(BJ)": -22.2, "r²SCAN-D4": -23.1, "ωB97M(2)": -24.2, "CCSD(T)": -23.9}, "spread_across_methods_in_powers_of_ten": 2.0, "in_ωB97M-V": {"set_by": "the products' parting", "ΔH_kJ_per_mol": 451, "log10_of_the_prefactor_of_exp(−ΔH/RT)_per_s": 17.3}}, "400 °C": {"log10_of_the_rate_per_s": {"ωB97M-V": -17.6, "PBE0-D3(BJ)": -16.3, "r²SCAN-D4": -17.1, "ωB97M(2)": -18.1, "CCSD(T)": -17.8}, "spread_across_methods_in_powers_of_ten": 1.7, "in_ωB97M-V": {"set_by": "the products' parting", "ΔH_kJ_per_mol": 450, "log10_of_the_prefactor_of_exp(−ΔH/RT)_per_s": 17.3}}}, "species": [{"species": "SnFCl3", "name": "trichlorofluorotin", "formula": "Cl3FSn", "spin": "singlet", "starts_relaxed": {"by the learned potential": 16, "by DFT, until clearly higher": 3}, "in_PBE0-D3(BJ)": {"bonds_to_the_centre": [{"ligand": "F", "count": 1, "distances_Å": {"Sn–F": 1.894}, "bond_order": 0.61, "relaxed_force_constant_N_per_m": 410, "ligand's_intrinsic_charge_e": -0.57}, {"ligand": "Cl", "count": 3, "distances_Å": {"Sn–Cl": 2.281}, "bond_order": 0.88, "relaxed_force_constant_N_per_m": 259, "ligand's_intrinsic_charge_e": -0.32}], "angles_degrees": {"Cl–Sn–Cl": [112], "Cl–Sn–F": [107]}, "centre's_charge_e": {"intrinsic": 1.54, "Bader": 2.23}, "dipole_moment_D": 1.15, "highest_filled_level_eV": -9.95, "orbital_gap_eV": 6.73, "zero_point_energy_kJ_per_mol": 14.8, "entropy_at_298_K_J_per_mol_K": 366, "strongest_harmonic_infrared_bands_[cm⁻¹,km/mol]": [[122, 7], [155, 44], [377, 5], [412, 140], [652, 75]], "atoms_Å": "Sn 0.000 0.000 0.000; F 0.450 -1.837 0.103; Cl 0.116 0.602 -2.197; Cl 1.516 1.141 1.267; Cl -2.116 0.225 0.821"}}, {"species": "SnCl3", "name": "tin trichloride", "formula": "Cl3Sn", "spin": "doublet", "⟨S²⟩_in_ωB97M-V": 0.755, "starts_relaxed": {"by the learned potential": 16, "by DFT, until clearly higher": 3}, "in_PBE0-D3(BJ)": {"bonds_to_the_centre": [{"ligand": "Cl", "count": 3, "distances_Å": {"Sn–Cl": 2.331}, "bond_order": 0.89, "relaxed_force_constant_N_per_m": 207, "ligand's_intrinsic_charge_e": -0.33}], "angles_degrees": {"Cl–Sn–Cl": [108]}, "centre's_charge_e": {"intrinsic": 1.0, "Bader": 1.58}, "centre's_intrinsic_spin_population": 0.59, "dipole_moment_D": 1.97, "highest_filled_level_eV": -7.72, "orbital_gap_eV": 2.65, "zero_point_energy_kJ_per_mol": 8.3, "entropy_at_298_K_J_per_mol_K": 348, "strongest_harmonic_infrared_bands_[cm⁻¹,km/mol]": [[118, 6], [345, 10], [366, 146]], "atoms_Å": "Sn 0.000 0.000 0.000; Cl -1.473 1.237 1.317; Cl 0.089 1.012 -2.099; Cl 2.119 0.175 0.958"}}, {"species": "F", "name": "fluorine atom", "formula": "F", "smiles": "[F]", "spin": "doublet", "⟨S²⟩_in_ωB97M-V": 0.752}], "run_times": ["search over shapes, conformers and spins, with the learned potential OrbMol-v2, 2 runs (4 to 5 atoms): 23 to 24 s each on 4 vCPUs (AMD EPYC).", "PBE0-D3(BJ) relaxations and vibrations, in the DFT code, 3 runs (1 to 5 atoms): 4 to 294 s each on 4 vCPUs (AMD EPYC).", "single points in four functionals, with PBE0's charges and bond orders, in the DFT code, 3 runs (1 to 5 atoms): 3 to 59 s each on 4 vCPUs (AMD EPYC).", "PBE0 single points without and with spin–orbit coupling, in the DFT code, 3 runs (2 to 5 atoms): 3 to 43 s each on 4 vCPUs (AMD EPYC).", "CCSD(T) in a triple-zeta basis, and MP2 in a quadruple-zeta one, in the DFT code, 2 runs (4 to 5 atoms): 27 to 57 s each on 8 vCPUs (AMD EPYC).", "CCSD(T) in a triple-zeta basis, and MP2 in a quadruple-zeta one, in the DFT code (1 atoms): 4 s on 4 vCPUs (AMD EPYC).", "PBE0-D3(BJ) single points of the two unrelaxed fragments, in the DFT code (4 atoms): 10 s on 4 vCPUs (AMD EPYC)."]}